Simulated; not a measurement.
{"formula": "Mn5Se8", "space_group": "P-3m1", "property": "orbital make-up of the electronic states", "method": {"name": "r²SCAN, with Löwdin's projections of the states", "program": "our DFT code", "known_error": "In our tests on 61 crystals, our DFT code and VASP agreed within 0.05 eV on a centre and 1 point on a share nine times in ten, but another choice of orbitals often changes a share by 10 to 60% of itself, and typically moves a centre by 0.1 eV, or by 0.3 for an early metal's d and 0.7 for a metal's p."}, "notes": ["Our DFT code projects the states on free atoms' orbitals, made orthogonal by Löwdin's method, and our own script averages over energy, so counts and shares are approximate.", "A shell's centre is the mean energy of the middle 80% of its filled states, over all its element's atoms, and its marks are the means around their 10% and 90% points. Its count includes its share of the bonds, so a formally empty shell has one too.", "Energies are from the Fermi level, and states are counted down to −12 eV, or −17 for Se 4p. A shell may have gaps between its marks, so its centre is a mean and needn't be a level. Weight in a distant band can pull a mark far out, and the centre too.", "Densities of states are of both spins, and are converged to about 5%, except beside narrow peaks and in dips. Those at the Fermi level are averaged over about 0.1 eV, so beside a steep edge they take in its tail.", "The rest of the states lies in shells that aren't named, such as most elements' outer s, or in no orbital, as between the atoms. Most metals' empty p shells aren't projected on, so their neighbours' counts and shares take in part of that weight.", "These states are calculated without spin–orbit coupling, which would split Se 4p.", "The remaining notes are on the crystal's structure and ground state.", "Without a U, r²SCAN can turn an insulating sulfide or selenide with moments into a metal, as r²SCAN did GaV₄S₈ in our tests, though most such metals had no gap in HSE06 either.", "r²SCAN can give a metal moments that are too large, or that the real one lacks, and can choose the wrong order.", "r²SCAN's large moments on Mn made several metals' volumes over 5% too large in our tests."], "caution": "The crystal's structure or ground state is in some doubt; see the notes after the results.", "structure": {"cell": {"a": 7.319, "c": 6.078}, "sites": [["Mn", "1a", 0, 0, 0], ["Mn", "1b", 0, 0, 0.5], ["Mn", "3e", 0.5, 0, 0], ["Se", "2d", "1/3", "2/3", 0.2194], ["Se", "6i", 0.1648, 0.8352, 0.7591]], "relaxed_in": "r²SCAN", "starting_structure": "a calculated one, made by putting other elements into a structure from the Materials Project or the Crystallography Open Database and relaxing it with the learned potential PET-OMat"}, "values": {"filled_shells": {"Mn 3d": {"electrons_per_atom": 5.3, "centre_eV": -3.72, "lower_mark_eV": -5.0, "upper_mark_eV": -2.1}, "Se 4p": {"electrons_per_atom": 4.7, "centre_eV": -3.25, "lower_mark_eV": -5.4, "upper_mark_eV": -1.1}}, "states_at_the_fermi_level_per_eV_per_atom": 0.33, "mean_states_per_eV_per_atom_in_ranges_from_the_fermi_level": {"−1.5 to 0 eV": 0.35, "−0.3 to 0 eV": 0.34, "0 to 0.3 eV": 0.39, "0 to 1.5 eV": 0.62}, "shares_at_the_fermi_level_percent": {"Se 4p": 68, "Mn 3d": 27, "the rest": 5}, "states_at_the_fermi_level_per_eV_per_atom_of_its_element": {"Mn 3d": 0.23, "Se 4p": 0.37}}, "ground_state": {"method": "r²SCAN", "program": "our DFT code", "energy_above_hull_meV_per_atom": 25, "magnetic_order": "ferromagnetic"}, "notes_on_the_results": {"notes": ["Within 1.5 eV of the Fermi level the density of states, per eV and atom and averaged over about 0.1 eV, is highest (0.88) at +1.20 eV. Within 1.5 eV of the Fermi level it is lowest (0.30) at −0.65 eV.", "The remaining notes are on the crystal's structure and ground state.", "Another structure of this formula, one built by analogy with a form of V₅Se₈, in space group C2/m, lies 7 meV per atom below the crystal.", "The Mn ions lie on a symmetry axis and, by a rough count from the net moment, may have their d level partly filled, and no run started from a Jahn–Teller distortion that alternates from ion to ion. So r²SCAN could have missed a gap that needs such a distortion, or an order of the orbitals or charges."]}, "run_times": {"this_property": ["Our DFT code, r²SCAN single point with density of states (13 atoms, 6×6×6 k-mesh, 11×11×11 k-mesh for the density of states, spin-polarised): 88 s on 16 vCPUs (AMD EPYC)."]}}